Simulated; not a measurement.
{"defect": "Si in place of Ti", "place": "in the electrode's outer plane at interface 1", "stack": "amorphous HfO₂ and amorphous SiO₂ between TiN(001) electrodes with 1.7 more O per nm²", "series": ["The electrode's outermost Ti site at interface 1, in a stack of amorphous HfO₂ and amorphous SiO₂ between TiN(001) electrodes with 1.7 more O per nm², by what takes it", "Si in place of Ti, in a stack of amorphous HfO₂ and amorphous SiO₂ between TiN(001) electrodes with 1.7 more O per nm², by its depth"], "model": "The clean cell has 311 atoms and an area of 116 Å², with sides of 10.8 and 10.8 Å. It repeats the electrode and the oxide with no vacuum, so it's a shorted capacitor with two interfaces, whose outer planes of metal are 23.0 Å apart. The amorphous HfO₂ lies at interface 1 and reaches 12.2 Å from it, and the amorphous SiO₂ at interface 2. The electrode is 5 atomic planes of rock-salt TiN(001). It has r²SCAN's lattice. The oxide has 2 O atoms beyond its formula for each interface. So thin a glass lies partly in layers along the electrodes. The clean stack has fields of its own, which a charged defect feels: its bands fall towards the boundary between the oxides from both sides, by about 1.2 eV through the SiO₂. The learned potential PET-MAD melted the oxide and cooled it over 19 ps to its bulk's density, with springs that kept the electrode whole, the silica fully bonded and the layers from mixing. r²SCAN took the lowest of 3 such stacks, tried 56 local disturbances on it (none of the last round lowered it by over 0.06 eV), and relaxed its atoms and period. It is one model, and a real interface has many structures. A barrier comes from a straight line through the oxide's inner potentials, extended towards the metal, though in a glass they can bend. ", "method": "Plane-wave PAW DFT, with waves that fade out about a cutoff of 510 eV and end at 561, a shifted 2×2×1 k-mesh and 0.2 eV of Gaussian smearing, extrapolated to none. The meta-GGA r²SCAN relaxed all the atoms. The screened hybrid HSE06, the meta-GGA LAK and the GGA PBEsol are single points on its structures. Each functional's last run had a search for lower electronic states, and a free spin unless a note says otherwise. A hybrid gives the oxide the widest gap of these, and is the least suited to the metal. The learned potential PET-MAD relaxed 11 starts at this site. r²SCAN relaxed 3 of the resulting forms. Before r²SCAN's lowest form was chosen, another learned potential relaxed 64 distortions of the best so far, which gave no new form to try. The lattice is the clean stack's. Every formation energy includes r²SCAN's step to a 4×4×1 mesh, which is +0.02 eV. The oxide's band edges are its bulk's in the same functional, lined up by the potential at its inner atoms. A glass's lie in the tails of its bands. The cell is neutral, so any charge on the defect comes from the electrodes, whose Fermi level sets it. Every value is for this cell's 8.6 × 10¹³ defects per cm², with no correction to a lone defect. Inside the oxide that density favours smaller charges, lowers a positive defect's levels and raises a negative one's. No value has vibrations or temperature.", "known_errors": "Against 10 measured barriers for electrons, in stacks with stoichiometric interfaces, HSE06 was 1.34 eV off on average (42% of their size), mostly too low. That failed our check, as it did no better between like cases than predicting no change. Against 8 measured barriers for electrons, in stacks with oxidised interfaces, HSE06 was 0.80 eV off on average (25% of their size), mostly too low. That failed our check, as it did no better between like cases than predicting no change. A defect's shift of the barrier had the measured sign in 9 of 9 cases in HSE06, as a median over sites, though 7 of those medians were under 0.1 eV. No formation energy or size of a shift was checked. Where this model's barriers differ from a real gate's, a defect inside the oxide can take another charge there, and its energy differs by about its charge times that. In r²SCAN, doubling the cell's area (at one k-point) lowered the formation energies of charged defects inside the oxide by 0.07 to 0.21 eV in HfO₂ (four cases, averaging 3.5% of their mean size) and by 0.4 to 0.5 eV in SiO₂ (three, 23%). It moved two in amorphous Al₂O₃ by −0.1 and +0.7 eV, the second of which had rebuilt the small cell's glass, and two at an interface by up to 0.06 eV. A harder search, from other random starts, agreed within 0.02 eV in 22 of 23 sampled cases, and lowered one O vacancy in a glass by 1.4 eV (23%). Both used only PET-MAD. Further starts from another learned potential lowered 5 of 50 cases by over 0.1 eV, by a median of 0.4 eV (19%) and up to 4.8, and the method says whether this case had those. No search annealed, so a lower form can still be missed, above all in a glass.", "conventions": "A formation energy exchanges atoms with Si and hcp Ti. A solid element has its r²SCAN structure and no spin, and a hybrid's energy for a metal is a doubtful zero. Edges and peaks count from the Fermi level, and the near atoms' places from the defect, with z rising through the oxide from interface 1 to 2. The barrier runs from the Fermi level to the oxide's conduction edge. The bands' shift fades towards a far electrode because the two are shorted. The barrier's shift follows that of the bands back to the nearer interface, and a positive one raises the electrode's effective work function.", "the_site_in_the_clean_stack_in_r²SCAN": [{"atom": "Ti118", "bonds_angstrom": ["O 2.05", "N 2.08", "N 2.09", "N 2.12", "N 2.14", "N 2.15"], "bader_charge": 1.92}], "formation_energy_eV": {"HSE06": 3.52, "LAK": 3.76, "r²SCAN": 3.62, "PBEsol": 3.21}, "shift_of_that_barrier_eV": {"HSE06": -0.1, "LAK": -0.1, "r²SCAN": -0.09, "PBEsol": -0.09}, "agreement_of_the_functionals": {"formation_energy": "the same sign in all, with a spread of 0.55 eV, or 16% of its mean size", "shift_of_the_barrier": "the same sign in all, with a spread of 0.01 eV, or 11% of its mean size"}, "relaxed_structure": {"r²SCAN": {"bonds_angstrom": {"Si312": {"O214": 1.76, "N113": 1.92, "N114": 1.95, "N84": 2.0, "N108": 2.01, "N107": 2.04}}, "largest_move_of_a_host_atom_angstrom": {"within 5 Å": 0.21, "beyond": 0.04}, "near_atoms_angstrom": {"Si312": [0.0, 0.0, 0.0], "O214": [0.0, 0.0, 1.76], "N113": [0.4, -1.88, 0.04], "N114": [-1.91, -0.33, -0.17], "N84": [0.03, 0.05, -2.0], "N108": [-0.34, 1.98, -0.01], "N107": [1.99, 0.44, -0.12], "Ti125": [-1.67, -2.45, -0.12], "Ti117": [2.55, -1.54, -0.1], "Ti95": [0.44, -2.02, -2.18], "Ti119": [-2.44, 1.75, -0.14], "Hf174": [-0.41, 2.05, 2.19], "Ti96": [-2.05, -0.36, -2.2], "Ti88": [-0.39, 2.13, -2.17], "Ti87": [2.1, 0.48, -2.2], "Ti110": [1.76, 2.55, -0.08], "Hf205": [0.19, -2.02, 2.36]}}}, "electrons": {"HSE06": {"oxide_edges_nearest_the_defect_in_the_clean_stack_eV": {"valence": -4.18}, "bader_charges": {"Si312": 3.09, "O214": -1.5, "N113": -2.0, "N114": -1.88, "N84": -1.95, "N108": -1.97, "N107": -1.82}, "their_changes_from_the_clean_stack": {"O214": -0.15, "N113": -0.13, "N114": -0.13, "N84": -0.06, "N108": -0.09, "N107": -0.09}, "spin_on_the_near_atoms_muB": 0.0, "shift_of_the_oxide's_bands_eV_by_distance_from_that_interface": {"5 Å": -0.08, "8 Å": -0.09, "11 Å": -0.09, "15 Å": -0.06, "18 Å": -0.03}}, "LAK": {"oxide_edges_nearest_the_defect_in_the_clean_stack_eV": {"valence": -3.49}, "bader_charges": {"Si312": 3.16, "O214": -1.51, "N113": -2.03, "N114": -1.9, "N84": -1.98, "N108": -2.0, "N107": -1.85}, "their_changes_from_the_clean_stack": {"O214": -0.16, "N113": -0.13, "N114": -0.14, "N84": -0.07, "N108": -0.1, "N107": -0.1}, "spin_on_the_near_atoms_muB": 0.0, "shift_of_the_oxide's_bands_eV_by_distance_from_that_interface": {"5 Å": -0.08, "8 Å": -0.09, "11 Å": -0.08, "15 Å": -0.06, "18 Å": -0.03}}, "r²SCAN": {"oxide_edges_nearest_the_defect_in_the_clean_stack_eV": {"valence": -3.34}, "bader_charges": {"Si312": 3.11, "O214": -1.49, "N113": -1.97, "N114": -1.85, "N84": -1.92, "N108": -1.94, "N107": -1.79}, "their_changes_from_the_clean_stack": {"O214": -0.17, "N113": -0.15, "N114": -0.15, "N84": -0.08, "N108": -0.1, "N107": -0.11}, "spin_on_the_near_atoms_muB": 0.0, "shift_of_the_oxide's_bands_eV_by_distance_from_that_interface": {"5 Å": -0.08, "8 Å": -0.09, "11 Å": -0.08, "15 Å": -0.06, "18 Å": -0.03}}, "PBEsol": {"oxide_edges_nearest_the_defect_in_the_clean_stack_eV": {"valence": -2.91}, "bader_charges": {"Si312": 2.96, "O214": -1.43, "N113": -1.87, "N114": -1.75, "N84": -1.82, "N108": -1.84, "N107": -1.69}, "their_changes_from_the_clean_stack": {"O214": -0.17, "N113": -0.14, "N114": -0.15, "N84": -0.07, "N108": -0.1, "N107": -0.1}, "spin_on_the_near_atoms_muB": 0.0, "shift_of_the_oxide's_bands_eV_by_distance_from_that_interface": {"5 Å": -0.07, "8 Å": -0.08, "11 Å": -0.07, "15 Å": -0.05, "18 Å": -0.03}}}, "run_times": ["search of the defect's forms with the learned potential PET-MAD (311 atoms): 196 s on 16 vCPUs (AMD EPYC).", "relaxation with r²SCAN, 4 runs (311 atoms): 142 to 706 s each on 16 vCPUs (AMD EPYC, Intel Xeon 6975P-C).", "single point with r²SCAN, 4 runs (311 atoms): 472 to 1,036 s each on 32 vCPUs (AMD EPYC, AMD EPYC 9755).", "relaxations with a learned potential, and not DFT (311 atoms): 14 s on one shared H100.", "single point with HSE06, 2 runs (311 atoms): 339 to 371 s each on one H100.", "run in the DFT code that needed a larger machine (311 atoms): 1,215 s on 60 vCPUs (AMD EPYC).", "single point with LAK, 2 runs (311 atoms): 738 to 2,067 s each on 32 vCPUs (AMD EPYC, AMD EPYC 9755).", "single point with PBEsol, 2 runs (311 atoms): 500 to 1,568 s each on 32 vCPUs (AMD EPYC, AMD EPYC 9755)."]}